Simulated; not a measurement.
{"defect": "Hf in place of Ga", "place": "1.3 Å into the amorphous InGa₃Zn₂O₈ from interface 1, amorphous InGa₃Zn₂O₈ under amorphous HfO₂", "stack": "amorphous HfO₂ on amorphous InGa₃Zn₂O₈", "series": ["Hf on the Ga site of amorphous InGa₃Zn₂O₈ in a stack of amorphous HfO₂ on amorphous InGa₃Zn₂O₈, by its depth at interface 1, amorphous InGa₃Zn₂O₈ under amorphous HfO₂"], "model": "The clean cell has 260 atoms and is 11.0 × 11.0 Å in the plane. It repeats 14 Å of amorphous InGa₃Zn₂O₈ and 12 Å of amorphous HfO₂, with no vacuum. The periodic stack has 14 Å of amorphous InGa₃Zn₂O₈ and 12 Å of amorphous HfO₂, with two abrupt interfaces and no hydrogen. Both glasses were melted and quenched together, with walls to keep their cations from mixing, on the learned potential NEP89, and then annealed on the learned potential PET-MAD, while a restraint kept the layers from polarising along the normal. This one was chosen from 8 that r²SCAN relaxed, by their energies, gaps, built-in fields and odd coordinations. It was quenched as InGaZnO₄, and Ga then replaced half of the In, evenly in depth and on the sites with fewer neighbours. r²SCAN aged it by keeping whichever of 601 local disturbances lowered it, and relaxed its atoms and its period at a fixed area. The glass rearranged on that replacement, with atoms moving by up to 2.3 Å, so a site may have other neighbours than in the InGaZnO₄ stack. It is one model of many possible local structures.", "method": "Plane-wave PAW DFT in our DFT code, with waves that fade out about a cutoff of 510 eV and end at 561, the one k-point (¼, ¼, ¼) and 0.01 eV of Gaussian smearing. The meta-GGA r²SCAN and the screened hybrid HSE06 each relaxed all the atoms, at a fixed lattice. The learned potential PET-MAD, which knows no charge, relaxed 84 starts near this site and proposed 12 forms. Rough neutral single points, and then the relaxed states' orbitals, suggested which charges could be stable with the Fermi level between about 0.0 and 4.5 eV on HSE06's scale below. No charge past ±4 was tried, nor past ±2 in a cell that differs from the clean one only by an O atom or an added H. r²SCAN relaxed the likeliest forms, and some that were built by rule, with the charge +1 or 0. In each charge that it held, it also relaxed any new form among the lowest two that another learned potential found from those forms and 32 or more distortions. That search had two rounds, whose starts and forms are counted together, repeats included. The second had more and other distortions, and handed up to twice as many forms to r²SCAN. HSE06 relaxed the lowest of them and further starts, with the charge +1 or 0. Each charge's lowest state was then solved again, in every functional, with a free spin and a search for lower electronic states. A charge counts only if it stays at the defect. Its periodic images are removed by this study's own solution of Komsa and Pasquarello's model, with a Gaussian charge and a fitted dipole between layers of calculated permittivity, lined up at the far atoms. As a check, HSE06 relaxed each state again in a cell of twice the area, without that search. A layer's band edges are calculated apart, in the same functional on a k-mesh, and lined up by the potential at its inner atoms. They are the bulk material's, and lack a thin layer's confinement, though a monolayer's are those of the lone sheet. A crystal's have r²SCAN's shift from spin–orbit coupling, which nothing else has, and a glass's lie in the tails of its bands. No energy has vibrations or temperature.", "known_errors": "Against 10 measured levels of dangling bonds at Si and SiC under SiO₂, HSE06 was 0.58 eV off on average (28% of the gap). That failed our check, as it did no better between like cases than predicting no change. On Si its +1/0 levels were on average 0.31 eV too low (28%), and its 0/−1 levels 0.13 eV too high (12%). On SiC those of a C adatom over a second-layer C, which may not be the measured centre, were 2.01 eV too high (62%). Against 46 measured levels of main-group defects in bulk crystals, placed in the middle of such stacks' channels, HSE06 gave a value for 43, and was 0.13 eV off on average (7% of the gap). That missed our marks, but beat predicting no change between like cases. Against 24 measured levels of transition metals placed likewise, HSE06 was 0.18 eV off on average (13% of the gap). That passed our check. Against 9 measured levels in insulators, which are less surely assigned, HSE06 gave a value for 7, and was 0.54 eV off on average (8% of the insulator's calculated gap), mostly too low. That missed our marks, but beat predicting no change between like cases. Against 36 measured valence offsets at insulators, HSE06 was 0.73 eV off on average (36% of their size), mostly too low. That missed our marks, but beat predicting no change between like cases. HSE06's isotropic hyperfine couplings were a median of 22% from 9 measured ones. That missed our marks, but beat predicting no change between like cases. A 4×4 k-mesh moved r²SCAN's formation energies of seven defects by up to 0.03 eV (about 1%) in a stack on Si that is 12 Å wide, and a Si vacancy's by 0.18 eV (about 5%) in one of 11 Å. The search for forms had one round unless the method says two, and it can miss a lower one, above all in a glass. After one round, a harder search put some charge over 0.1 eV lower in r²SCAN in 18 of 70 random defects, by 0.55 eV on average (19% of those formation energies) and up to 1.3. After two, a third round did so in 8 of 50 others, by 0.47 eV on average (23% of those formation energies) and up to 1.0. A state with fewer than two unpaired electrons had our DFT code's light search for lower electronic states, and its standard one lowered none of 180 such states. In 139 defects, VASP's r²SCAN levels on the same structures differed by 0.02 eV on average (0.8% of the first layer's HSE06 gap).", "notes": ["In HSE06 these atoms have left their sites in the clean stack, by up to 1.6 Å: in charge +1, Zn42. The energies and levels of such a charge include that rearrangement.", "In HSE06's charge +1 the stack has rebonded well beyond the defect, and an atom over 5 Å away has moved by over 1 Å. Its energy and levels include that rearrangement.", "In HSE06's charge +1 the atoms that have moved or rebonded reach nearly or right across the cell, so that form may need its own periodic images. ", "None of the other charges that were tried gave HSE06 a deep level in that range. This cell can't show a shallow level.", "In HSE06 the valence band of amorphous HfO₂ reaches into the gap of amorphous InGa₃Zn₂O₈, to 0.52 eV, so a level or a Fermi level under that lies in that band."], "conventions": "Edges, levels and orbitals count from each functional's own valence edge of amorphous InGa₃Zn₂O₈, where that layer comes nearest to the defect. A formation energy has the Fermi level there, and exchanges atoms with hcp Hf and α-Ga. A solid element has its r²SCAN structure, a dense k-mesh, and no spin unless it's Cr, Mn, Fe, Co or Ni. A hybrid's energy for a metal is a doubtful zero, as the program often warned there of an unstable state, and its search lowered Co and Ni by 0.1 to 0.3 eV an atom. Atoms keep their numbers in the clean stack. The near atoms' places count from the defect's centre, with z across the layers. Each is at its periodic image nearest that, so a bond may cross the cell's edge. An IAO charge is an atom's charge in our DFT code's intrinsic atomic orbitals.", "the_site_in_the_clean_stack_in_HSE06": {"atoms": [{"atom": "Ga15", "bonds_angstrom": ["O 1.899", "O 1.912", "O 1.930", "O 1.989", "O 1.998"], "iao_charge": 1.03}]}, "band_edges_eV": {"HSE06": {"amorphous InGa₃Zn₂O₈": {"valence": 0.0, "conduction": 2.86}, "amorphous HfO₂": {"valence": 0.52, "conduction": 6.08}}, "HISS": {"amorphous InGa₃Zn₂O₈": {"valence": 0.0, "conduction": 3.81}, "amorphous HfO₂": {"valence": 0.55, "conduction": 6.91}}, "TASK": {"amorphous InGa₃Zn₂O₈": {"valence": 0.0, "conduction": 2.71}, "amorphous HfO₂": {"valence": 0.39, "conduction": 5.7}}, "r²SCAN": {"amorphous InGa₃Zn₂O₈": {"valence": 0.0, "conduction": 1.71}, "amorphous HfO₂": {"valence": 0.41, "conduction": 4.86}}}, "lowest held charges as the Fermi level rises through the gap of amorphous InGa₃Zn₂O₈": {"HSE06": ["+1"], "HISS": ["+1"], "TASK": ["+1"], "r²SCAN": ["+1"]}, "charge_states": [{"charge": "+1", "formation_energy_eV": {"HSE06": -7.75, "HISS": -8.52, "r²SCAN": -6.97}, "in_HSE06": {"net_spin_moment_mu_B": 0, "atoms": [{"atom": "Hf261", "bonds_angstrom": {"O237": 2.017, "O218": 2.061, "O195": 2.065, "O182": 2.122, "O82": 2.146, "O76": 2.162}, "iao_charge": 1.53}, {"atom": "Ga2", "bonds_angstrom": {"O90": 1.835, "O212": 1.86, "O78": 1.874, "O249": 1.888}, "bond_angles_degrees": [94.9, 95.2, 99.9, 107.8, 119.1, 136.2], "iao_charge": 1.07, "iao_charge_in_the_clean_stack": 1.06}, {"atom": "O91", "bonds_angstrom": {"Hf147": 1.972, "Hf144": 2.126, "In23": 2.359}, "bond_angles_degrees": [90.1, 98.0, 138.2], "iao_charge": -0.79, "iao_charge_in_the_clean_stack": -0.76}, {"atom": "O195", "bonds_angstrom": {"Hf261": 2.065, "Hf143": 2.154, "Hf144": 2.296}, "bond_angles_degrees": [94.0, 97.5, 101.3], "iao_charge": -0.78, "iao_charge_in_the_clean_stack": -0.8}, {"atom": "Ga8", "bonds_angstrom": {"O253": 1.833, "O235": 1.849, "O112": 1.857, "O119": 1.889}, "bond_angles_degrees": [90.3, 100.1, 107.0, 116.3, 119.7, 120.8], "iao_charge": 1.14, "iao_charge_in_the_clean_stack": 1.08}, {"atom": "O211", "bonds_angstrom": {"Ga29": 1.82, "Zn47": 1.904, "In26": 2.192}, "bond_angles_degrees": [90.6, 105.6, 121.0], "iao_charge": -0.96, "iao_charge_in_the_clean_stack": -0.91}, {"atom": "In39", "bonds_angstrom": {"O102": 2.081, "O225": 2.083, "O70": 2.141, "O125": 2.191, "O61": 2.227}, "iao_charge": 1.19, "iao_charge_in_the_clean_stack": 1.18}, {"atom": "O181", "bonds_angstrom": {"Ga36": 1.858, "Ga27": 1.955, "Zn43": 2.006}, "bond_angles_degrees": [91.2, 99.5, 138.1], "iao_charge": -0.92, "iao_charge_in_the_clean_stack": -0.88}], "new_bonds_angstrom": {"Zn42–O69": 2.05, "Zn57–O117": 2.21, "Zn60–O213": 2.16, "O73–Hf164": 2.64, "O76–Hf261": 2.16, "O82–Hf261": 2.15, "Hf178–O242": 2.31, "O182–Hf261": 2.12, "O195–Hf261": 2.07, "O218–Hf261": 2.06, "O237–Hf261": 2.02}, "broken_bonds_angstrom": {"Ga2–O91": 2.6, "Ga2–O195": 2.91, "Ga8–O211": 2.99, "In39–O181": 2.69, "Zn41–O76": 3.17, "Zn42–O112": 3.82, "Zn43–O69": 3.09, "Zn57–O237": 2.72, "Zn60–O109": 2.72}, "largest_move_of_a_host_atom_angstrom": {"within 5 Å": 1.18, "beyond": 1.58}, "included_correction_for_periodic_images_eV": 0.02, "near_atoms_angstrom": {"Hf261": [0.0, 0.0, 0.0], "O237": [-1.66, -0.81, 0.81], "O218": [-0.15, -0.47, -2.0], "O195": [0.86, -1.77, 0.62], "O182": [0.53, 0.49, 2.0], "O82": [-1.45, 1.42, -0.69], "O76": [1.89, 1.01, -0.25], "Ga20": [-1.91, 0.45, -2.42], "Zn55": [1.95, 2.04, 1.36], "Hf144": [-1.12, -2.64, 1.41], "Hf143": [1.69, -1.2, 2.52], "O212": [-1.43, -2.89, -0.81], "Zn60": [-2.54, 2.25, 0.8], "Ga5": [1.15, -1.01, -3.25], "Zn58": [-1.04, 3.34, -1.31], "O250": [1.92, 0.82, -3.1], "Ga19": [3.03, 1.51, -1.66], "Ga2": [0.13, -3.65, -1.49], "O112": [-2.48, -1.27, -3.11], "O249": [0.81, -3.03, -3.14], "O78": [1.8, -4.16, -0.79], "O91": [-0.34, -4.55, 0.91], "Hf147": [-0.09, 4.69, 1.77], "In26": [4.74, -1.54, -2.19], "In23": [-2.31, -5.05, -0.28], "O90": [-0.61, -5.3, -1.77], "Ga8": [-2.95, -1.82, -4.82], "O235": [-1.76, -3.22, -5.04], "Ga29": [-5.22, 1.21, -3.45], "Zn47": [3.94, -1.0, -4.94], "O253": [-2.73, -0.38, -5.93], "O211": [-5.5, -0.51, -3.97], "O119": [-4.41, -3.0, -5.06], "Ga36": [-1.18, -4.01, -8.29], "Ga27": [-0.1, 4.17, -10.17], "O181": [-0.7, -5.01, -9.78], "Zn43": [1.15, -4.29, -10.07], "O70": [-3.16, 3.73, -9.88], "O102": [-3.62, -4.46, -9.84], "O61": [-0.91, 4.3, -11.88], "In39": [-2.81, 5.29, -11.29], "O225": [-1.84, -4.6, -12.77], "O125": [-4.31, 4.16, -12.42]}}, "higher_forms_without_the_electronic_search": {"r²SCAN": [{"eV_higher": 0.37, "net_spin_moment_mu_B": 0, "new_bonds_angstrom": {"O76–Hf261": 2.14, "O82–Hf261": 2.14, "O182–Hf261": 2.09, "O195–Hf261": 2.05, "O218–Hf261": 2.04, "O237–Hf261": 2.11}, "broken_bonds_angstrom": {"Zn41–O76": 3.48}}, {"eV_higher": 0.45, "net_spin_moment_mu_B": 0, "new_bonds_angstrom": {"Zn57–O117": 2.19, "O73–Hf164": 2.67, "O76–Hf261": 2.19, "O82–Hf261": 2.14, "Hf178–O242": 2.41, "O182–Hf261": 2.09, "O195–Hf261": 2.06, "O218–Hf261": 2.05, "O237–Hf261": 2.03}, "broken_bonds_angstrom": {"Ga2–O195": 2.65, "In28–O90": 2.82, "Zn41–O76": 3.05, "Zn57–O237": 2.73}}, {"eV_higher": 0.84, "net_spin_moment_mu_B": 0, "new_bonds_angstrom": {"Zn60–O237": 1.92, "O76–Hf261": 2.11, "O82–Hf261": 2.07, "O182–Hf261": 2.09, "O195–Hf261": 2.02, "O218–Hf261": 2.06, "O250–Hf261": 2.54}, "broken_bonds_angstrom": {"Zn60–O259": 3.17, "O109–Hf147": 3.12}}]}}], "to_add_to_HSE06's_formation_energies_eV": {"with Hf from amorphous HfO₂ that is in equilibrium with the element O": 10.39}, "charges_tried_and_not_held": {"HSE06": {"0": "an electron lay in the stack's own empty states, wholly or in part"}, "r²SCAN": {"0": "an electron lay in the stack's own empty states, wholly or in part"}}, "agreement_of_the_functionals": {"formation_energies_of_one_sign": "1 of 1"}, "run_times": ["r²SCAN relaxation in our DFT code, 9 runs (260 atoms): 227 to 1,299 s each on 16 vCPUs (AMD EPYC, AMD EPYC 9755, Intel Xeon, Intel Xeon 6975P-C).", "search of the defect's forms with the learned potential PET-MAD, 2 runs (260 atoms): 514 to 605 s each on 16 vCPUs (AMD EPYC).", "r²SCAN single point with a search for lower states in our DFT code, 2 runs (260 atoms): 201 to 236 s each on 32 vCPUs (AMD EPYC).", "r²SCAN rough single points on the proposed forms in our DFT code, 3 runs (260 atoms): 85 to 183 s each on 16 vCPUs (AMD EPYC, Intel Xeon).", "relaxations with a learned potential, and not DFT, 2 runs (260 atoms): 12 to 16 s each on one shared H100.", "HSE06 relaxation in our DFT code, 3 runs (260 atoms): 405 to 2,045 s each on 32 vCPUs (AMD EPYC, AMD EPYC 9755).", "HSE06 single point with a search for lower states in our DFT code, 2 runs (260 atoms): 1,134 to 2,024 s each on 32 vCPUs (AMD EPYC, Intel Xeon).", "HISS single point with a search for lower states in our DFT code (260 atoms): 80 s on one H100.", "HISS single point with a search for lower states in our DFT code (260 atoms): 1,857 s on 32 vCPUs (Intel Xeon).", "TASK single point with a search for lower states in our DFT code (260 atoms): 20 s on one H100.", "TASK single point with a search for lower states in our DFT code (260 atoms): 219 s on 32 vCPUs (AMD EPYC).", "r²SCAN relaxation in our DFT code (260 atoms): 17 s on one H100.", "HSE06 relaxation in our DFT code (520 atoms): 54 s on one H200.", "HSE06 relaxation in our DFT code (520 atoms): 75 s on one H100."]}